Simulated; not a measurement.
{"formula": "Li2S", "space_group": "Fm-3m", "property": "an error bar on a formation energy", "method": {"name": "BEEF-vdW's ensemble, starting from the crystal as relaxed in r²SCAN", "program": "VASP 6.6.1", "settings": {"compare": "elements"}, "run_in": "BEEF-vdW", "as_run": ["Energies in BEEF-vdW, by VASP. Each spread is one standard deviation over its ensemble of functionals, with the structures and densities held.", "The crystal was relaxed again in BEEF-vdW, and its volume grew by 0.9%."], "by_quantity": ["formation energy: BEEF-vdW, with its ensemble's spread"], "in_general": "The crystal, its elements and competing phases are relaxed in BEEF-vdW, a trained functional with an ensemble of variants (Wellendorff et al., 2012). Of our 124 nonmagnetic compounds, 65% had a measured enthalpy within one spread. BEEF-vdW's formation enthalpies were 0.18 eV per atom too shallow for insulators, 0.12 for carbides, nitrides and borides, and about right for intermetallics. The spread misses errors that all variants share, as in NiO. VASP gives the energies, their parts, forces and stresses, and ASE makes the ensemble's members from the parts. Our own scripts step the structures to their minima, take differences between phases, and work out the members' spread and shares."}, "notes": ["Energies in BEEF-vdW, by VASP. Each spread is one standard deviation over its ensemble of functionals, with the structures and densities held.", "It wasn't set against any competing phase."], "structure": {"cell": {"a": 5.69}, "sites": [["Li", "8c", 0.25, 0.25, 0.25], ["S", "4a", 0, 0, 0]], "relaxed_in": "r²SCAN", "starting_structure": "a measured one from the Crystallography Open Database"}, "values": {"formation_energy_in_BEEF-vdW_in_eV_per_atom": -1.407, "spread_of_the_formation_energy_over_BEEF-vdW's_ensemble_in_eV_per_atom": 0.171}, "notes_on_the_results": {"notes": ["The crystal was relaxed again in BEEF-vdW, and its volume grew by 0.9%.", "Formation energy: −1.407 eV per atom, with a spread of 0.171, from bcc Li (space group Im-3m) and orthorhombic S₈ (space group Fddd)."], "on_the_method": {"uncertainty_of_the_calculation": {"formation energy": "0.17 eV per atom"}}}, "run_times": {"this_calculation": ["VASP, BEEF-vdW single point, 2 runs (3 atoms): 7 s (5×5×5 k-mesh, light settings) and 13 s (432 k-points) on 16 vCPUs (AMD EPYC).", "The learned potential PET-OMat, finite-difference Hessian to precondition DFT's relaxation (3 atoms): 8 s on 4 vCPUs (Intel Xeon).", "VASP, BEEF-vdW relaxation (3 atoms, 5×5×5 k-mesh, 3 steps): 23 s on 16 vCPUs (AMD EPYC).", "VASP, BEEF-vdW single point with its error ensemble, 2 runs: 8 s (3 atoms, 432 k-points) and 11 s (1 atom, 18×18×18 k-mesh) on 16 vCPUs.", "VASP, BEEF-vdW single point with its error ensemble (32 atoms, 32 k-points): 2.8 min on 32 vCPUs (AMD EPYC).", "Together these used 1.8 vCPU-hours."]}}